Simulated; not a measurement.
{"step": "ScBr3* → ScBr2* + Br*", "covered_by": "CH3*, 10 in the cell, or 8.6 a nm²", "face": "Al₃Sc(111)", "about": "Part of a network of reactions for the thermal atomic layer deposition of Al3Sc on itself. The slab was cut from the crystal at rev-vdW-DF2's lattice (a = 4.094 Å), and is 7.3 Å thick, with its lowest 50% of atoms held and Al and Sc outermost. In rev-vdW-DF2 it had the lowest surface energy of 9 endings of 5 low-index faces that aren't polar, each in its smallest cell, at chemical potentials midway between those of the film's equilibria with its two neighbouring solids. In rev-vdW-DF2's tests of this slab with Cl, CO and an adatom, a finer k-mesh than the energies' moved an energy of adsorption by up to 0.03 eV (2.3%), a wider cell (where the site was the same) by 0.04 eV (2.8%), and more held layers by 0.11 eV (7.6%), where the percentages are of those energies' mean size.", "method": "Plane-wave PAW DFT in our DFT code. rev-vdW-DF2 made the structures and vibrations, from starts that learned potentials proposed, and r²SCAN+rVV10, optB88-vdW and RPBE are single points on those structures. optB88-vdW is close kin to rev-vdW-DF2, so their agreement shows little. RPBE has no dispersion, so it binds large fragments too weakly, to the slab and to each other. A star marks what is adsorbed. Energies are electronic, with no zero-point energy unless they say so. PET-MAD ran with D3 dispersion. The slab is Al48Sc16, with its lowest 32 atoms held, in a cell of 1.16 nm² by 25 Å, with a dipole correction. Its k-mesh is 2×2 shifted for structures and 3×3 shifted for energies, which are extrapolated from a Gaussian smearing of 0.2 eV. Each energy had a search for lower electronic states. rev-vdW-DF2's also tested for a magnet, and the other methods have spin only where it found one. In a bond or a structure the slab's atoms are marked (s) and the layer's (l), and z is from the slab's highest atom under the layer alone. Atoms count as bonded within 1.22 times the sum of their covalent radii plus 0.1 Å, and hollows of different stacking aren't told apart. Wavenumbers are with the slab held still, so by the reduced mass the stretch of a bond to one of its atoms is too low, by up to about half where that atom is much the lighter. The layer is held still too, so the stretch of a heavy atom's bond to one of its light atoms can be several times too low. The layer's copies are spectators, and whatever the equation names is added to them. Every structure has that same count, which stay whole on the slab but are arranged anew, and its energy is taken against the layer alone, as its own search arranged it, which needn't be the lowest way. What is added can squeeze the spectators into the rest of a small cell, which can cost more than on a wide face at this coverage. Only a metal atom that is added, bare or in a complex, may bond to spectators, and not if one of its ligands is their like. Any other bond to one counts as another species, and so as another step. Whether such a layer would form, or last at a process's temperature, isn't tested here. Each reactant and product is at its lowest found, in a cell of its own with the whole layer. But ScBr3* was sought by landing the free molecule, so a lower form may lie behind a barrier. A path may pass through such a form, and the values still count from the given one.", "the_layer_alone_in_rev-vdW-DF2": {"copies_by_their_bonds": {"C to 1 Al and 1 Sc": 10}}, "search": "The learned potential PET-MAD began 18 scans and 40 guesses with the bonds half made, tried tops in 64 further arrangements of the spectators, and refined the lowest. DFT tried 2 of its lowest paths, and a lower one may exist. Moves between sites, of the spectators too, are taken to be faster than the step.", "known_errors": ["Against 15 barriers of small molecules on Ru, Rh, Ir and NiAl, derived from measurements (three are those of functionals that match molecular beams, one of them RPBE), the mean absolute error was 0.41 eV (46% of the mean size) in rev-vdW-DF2, 0.50 (55%) in r²SCAN+rVV10, 0.35 (39%) in optB88-vdW and 0.16 (18%) in RPBE. On average rev-vdW-DF2 put the 7 from the gas 0.56 eV (77%) too low, the 5 splittings on the surface 0.29 eV (31%) too low and the 3 recombinations 0.28 eV (22%) too high. In rev-vdW-DF2, 29 differences between them of over 0.2 eV (0.87 on average) were 58% off, and 86% had the right sign. So rev-vdW-DF2 missed our pass mark (0.2 eV and 25%, with differences under 50% off and 85% right in sign). RPBE met it. Trends between faces are barely tested. No measured case had a halogen, a precursor or a large ligand, or was on Mo or a silicide.", "In all 26 whole reactions that were checked against tabulated enthalpies (of metal halides, carbonyls and RuO₄), all four methods put the way from the gaseous precursor to the film too far uphill, by a mean 1.6 to 1.9 eV a molecule (47% to 57% of the mean size). Their spread doesn't show this error, and how it's shared among the steps is unknown.", "That check is of clean faces. Among spectators only two values were checked, water's binding among O on Ru and CO's barrier to burning among O on Rh (with 0.44 of a layer, against the measured 0.5), and the mean absolute error was 0.18 eV (20% of the mean size) in rev-vdW-DF2, 0.33 (37%) in r²SCAN+rVV10, 0.18 (21%) in optB88-vdW and 0.27 (30%) in RPBE. These are too few for a pass.", "A lower arrangement may exist. A fragment that is no step's reactant has seldom had such a start.", "Of 161 random states and tops on covered faces, a search twice as long from another seed found one lower by over 0.1 eV for 29 (18%), by 1.12 eV at most, and only a higher one for 25. It found one for 1 of the 2 that had none.", "In 14 random cases with no spin in the narrower cells, VASP's r²SCAN+rVV10 gave the saddles' heights over their two ends within 0.008 eV of this program's on average (1.0% of their mean size), and 0.04 eV at worst."], "outcome": "The top is a saddle that was converged on DFT's forces, with a negative curvature along its mode. DFT relaxations from its two sides gave the structures before and after it. Those could stop at 0.05 eV/Å, so either may be a shelf and no true minimum.", "top_above_the_reactants_eV": {"covered": {"rev-vdW-DF2": 1.79, "r²SCAN+rVV10": 1.75, "optB88-vdW": 1.97, "RPBE": 2.7, "range": "0.95 eV, 46% of their mean size (0.22 eV without RPBE)"}, "clean": {"r²SCAN+rVV10": 0.87, "optB88-vdW": 0.81, "RPBE": 0.76}}, "top_above_the_free_molecule_eV": {"covered": {"rev-vdW-DF2": 0.27, "r²SCAN+rVV10": 0.19, "optB88-vdW": 0.17, "RPBE": 1.9, "range": "1.73 eV, 274% of their mean size (0.10 eV without RPBE)", "signs": "agree"}, "clean": {"r²SCAN+rVV10": -2.49, "optB88-vdW": -2.48, "RPBE": -1.22}}, "rise_of_the_top_from_the_clean_face_eV": {"r²SCAN+rVV10": 2.68, "optB88-vdW": 2.66, "RPBE": 3.11, "signs": "agree"}, "rates": {"about": "By transition-state theory, at kT/h over the highest in free energy of the top and the two sides, with no tunnelling, diffusion or count of equivalent paths. Where two fragments meet, a constant is per site, and is to be multiplied by both coverages. The adsorbate's atoms vibrate harmonically on a rigid slab, with imaginary modes and those under 50 cm⁻¹ raised to that, which understates the entropy of what is loosely bound. They leave out the layer's own vibrations and the entropy of its arrangements. The products apart have no energy here, so no rise to them is counted.", "°C": [200, 300, 400], "forward": {"rev-vdW-DF2_zero_point_change_to_the_top_eV": 0.0, "rev-vdW-DF2_prefactor_over_the_top_at_300_°C_per_s": "4.1e+11", "log10_rate_constant_per_s": {"rev-vdW-DF2": [-7.4, -4.1, -1.8], "r²SCAN+rVV10": [-7.1, -3.8, -1.5], "optB88-vdW": [-9.3, -5.7, -3.1], "RPBE": [-17.2, -12.1, -8.6], "range": [10.1, 8.3, 7.1], "range_without_RPBE": [2.2, 1.9, 1.6]}}, "from_the_gas": {"about": "Of an ideal gas that is trapped at every collision, and then either leaves or takes this step, on 15 sites a nm². It assumes a free way to where the path begins, which may be a ready hole in the layer, so the real chance may be orders of magnitude lower.", "collisions_per_site_and_s_at_10_Pa": [4800.0, 4300.0, 4000.0], "log10_chance_per_collision_if_the_way_in_is_free": {"rev-vdW-DF2": [-9.3, -8.6, -8.0], "r²SCAN+rVV10": [-8.5, -7.9, -7.5], "optB88-vdW": [-8.3, -7.8, -7.4], "RPBE": [-26.6, -22.9, -20.3], "range": [18.3, 15.1, 12.9], "range_without_RPBE": [1.0, 0.8, 0.6]}}}, "in_rev-vdW-DF2": {"apart": {"ScBr3*": "it lies clear of the slab; Sc to a spectator's C"}, "along_the_path": {"before": {"eV_against_the_top_on_the_structures_mesh": -1.5, "parting_Sc1–Br4_Å": 2.48, "bonded": "it lies clear of the slab; Sc to a spectator's C"}, "top": {"eV_against_the_top_on_the_structures_mesh": 0.0, "parting_Sc1–Br4_Å": 4.06, "bonded": "Br to 1 Al and 1 Sc; Sc to a spectator's C (×2); Sc to a spectator's H (×4)"}, "after": {"eV_against_the_top_on_the_structures_mesh": 0.0, "parting_Sc1–Br4_Å": 4.2, "bonded": "Sc to 1 Al; Br to 1 Al and 1 Sc; Sc to a spectator's C (×2); Sc to a spectator's H (×4)"}}, "at_the_top": {"bonds_to_the_slab_Å": {"Br4–Al(s)": [2.66], "Br4–Sc(s)": [2.77]}, "own_bonds_Å": {"Sc1–Br2": 2.44, "Sc1–Br3": 2.46}, "bader_charge_e": -0.22, "bader_charges_e": {"Sc1": 1.68, "Br2": -0.6, "Br3": -0.62, "Br4": -0.69}, "work_function_eV": {"the_layer_alone": 3.47, "with_it": 4.34}, "wavenumbers_cm-1": "24 35 39 49 61 106 110 113 137 186 295 331", "to_the_nearest_spectators_Å": ["Sc1–C(l) 2.48", "Sc1–C(l) 2.52", "Sc1–H(l) 2.12", "Sc1–H(l) 2.12", "Sc1–H(l) 2.23", "Sc1–H(l) 2.24", "Br4–H(l) 2.48"], "structure_Å": "Sc1 0.00 0.00 3.34; Br2 -1.63 0.08 5.15; Br3 2.27 0.07 4.27; Br4 -3.87 0.08 2.12; Sc(s) -2.11 -0.01 -0.03; Al(s) -4.94 -0.09 -0.31; C(l) -0.89 1.73 1.80; C(l) -0.91 -1.87 1.93; H(l) 0.17 -1.67 2.04; H(l) 0.20 1.48 1.84; H(l) -1.58 0.89 2.04; H(l) -1.59 -1.02 2.14; H(l) -6.21 0.88 2.12"}}, "notes": ["ScBr3* is bound differently on the clean face (Sc to 3 Al; Br to 1 Sc (×3)), so the two faces' values are of unlike states.", "The two faces' tops are bound in unlike ways, so their difference includes a change of path."], "doubts": ["Some of these results are doubtful; see the notes after them."], "notes_on_the_results": {"doubts": ["On a rigid slab the saddle has no imaginary mode, so its lowest one is left out of the rates."]}, "run_times": ["a search for a fragment's layers with the learned potential PET-MAD (128 atoms): 4,426 s on 16 vCPUs (AMD EPYC).", "anneals by molecular dynamics, and relaxations with a learned potential, and not DFT (104 atoms): 67 s on one shared H100.", "relaxations with a learned potential, and not DFT (104 atoms): 1 s on one shared H100.", "rev-vdW-DF2 relaxation of a slab in our DFT code, 5 runs (104 atoms): 49 to 66 s each on 16 vCPUs (AMD EPYC).", "rev-vdW-DF2 single point on a slab in our DFT code, with a search for lower electronic states, 3 runs (104 to 108 atoms): 62 to 531 s each on 16 vCPUs (AMD EPYC, Intel Xeon).", "a search for a fragment's poses with the learned potential PET-MAD (68 atoms): 714 s on 16 vCPUs (AMD EPYC).", "a search for a step's saddles with the learned potential PET-MAD, 2 runs (68 to 108 atoms): 444 to 3,660 s each on 16 vCPUs (AMD EPYC, Intel Xeon).", "a search for a fragment's poses among spectators with the learned potential PET-MAD (108 atoms): 935 s on 16 vCPUs (Intel Xeon).", "rev-vdW-DF2 search for a saddle and its ends in our DFT code, with the learned potential PET-MAD choosing the steps (108 atoms): 736 s on 16 vCPUs (Intel Xeon).", "r²SCAN+rVV10 single point on a slab in our DFT code, with a search for lower electronic states, 2 runs (104 to 108 atoms): 99 to 160 s each on 16 vCPUs (AMD EPYC).", "optB88-vdW single point on a slab in our DFT code, with a search for lower electronic states, 2 runs (104 to 108 atoms): 33 to 35 s each on 16 vCPUs (AMD EPYC).", "RPBE single point on a slab in our DFT code, with a search for lower electronic states, 2 runs (104 to 108 atoms): 38 to 49 s each on 16 vCPUs (AMD EPYC, Intel Xeon).", "rev-vdW-DF2 force constants of an adsorbate by finite differences in our DFT code (108 atoms): 642 s on 16 vCPUs (Intel Xeon)."]}